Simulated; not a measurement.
{"material": "amorphous SiO₂/largely crystalline HfO₂ with an oxide layer of Ho, at 10.9×10¹⁴ cations/cm²", "family": "thinner and thicker dipole layers between amorphous silica and largely crystalline hafnia", "design": {"dopant": "Ho", "codopant": null, "share": 50, "cations": 12}, "added_cations_1e14_per_cm2": {"Ho": 10.88}, "method": "Learned potentials made this structure. NEP89 quenched the two films, and PET-MAD relaxed them, and then, with every mass set to 25 u, melted the middle of the stack at 5000 K, held it at 3200 K for 4.5 ps, cooled it to 1400 K in 9 ps and then to 100 K, and relaxed it. r²SCAN in our DFT code at 500 eV (PAW, Γ point, dipole correction) then relaxed it for up to 12 steps, towards 0.12 eV/Å. Atoms tagged 0 stayed where the potentials put them, and those tagged 2 moved as one body. The undoped stacks' and crystalline oxides' values were calculated beforehand in our DFT code, with the same PAW files. A threshold shift is the vacuum step of a blank, which is the same stack with a layer of HfO₂, less this stack's. The learned potential is poor for open 4f shells, so it melted Y in place of Ho, and only the DFT relaxation tells the two apart. There Ho is trivalent, with its 4f electrons held in the core, so their levels are left out of the gap. The blank's layer has as many cations as this one. What HSE06 adds to the blank is taken from a blank with eight. No cell was tested for whether bonds still join the silica to the hafnia.", "check_against_measurements": "At this dose the method failed its check. With La, Al and Y, mean shifts from the blank were 0.37 V off, where predicting no shift gives 0.29, though the three came out in the measured order. From the stack with no layer, which wasn't the check's zero, they were 0.20 V off. The measured values were interpolated or scaled from other doses, and the other elements and quantities are unchecked at this one. No measured shift was compared for Ho.", "limits": "There is no silicon channel, gate metal or fixed charge, and the layer was put at the interface by hand. The potentials have no explicit long-range electrostatics. PET-MAD's energies favour large dipoles more than r²SCAN's do, so it probably exaggerates differences between layers. The slab's free faces can set its gap. The melt's height is fixed by an assumed volume for each oxide, which the added thickness mostly repeats.", "note": "This is one small glass. Its step scatters from glass to glass by 0.6 to 1.2 V, depending on the layer, so only the mean of many is a prediction. A state's shares are as our DFT code divides it among the atoms, and another division would give other shares.", "caution": "Some of these results are doubtful; see the notes after them.", "zero_of_the_shifts": "The blank only adds HfO₂ to HfO₂, which should shift nothing, yet its vacuum step lies 0.41 ± 0.05 V from that of the stack with no layer, for an unknown cause. So the zero of these shifts is unsure by about that much, and those from the blank were mostly more negative than the measured ones.", "threshold_shift_of_all_cells_V": {"mean": -0.715, "standard_error": 0.075, "cells": 128, "mean_from_the_stack_with_no_layer": -0.305}, "r2SCAN": {"vacuum_step_hafnia_less_silica_eV": 0.94, "slab_gap_eV": 2.718, "highest_filled_state_shares": {"Si": 0.0, "O": 0.95, "Hf": 0.05, "Ho": 0.0}, "lowest_empty_state_shares": {"Si": 0.37, "O": 0.6, "Hf": 0.02, "Ho": 0.01}, "threshold_shift_V": -2.443, "largest_force_left_eV_per_angstrom": 0.162, "dopants": {"Ho": {"effective_coordination_number": 5.21, "oxygen_bond_angstrom": 2.243, "share_of_its_oxygens_on_Si": 0.44, "share_of_its_oxygens_on_Hf": 0.54}}, "Si_O_Si_bridges": 38, "oxygens_on_one_Si": 19, "O_O_bonds": 0}, "structure_from_the_learned_potentials": {"cell_angstrom": [10.5, 10.5, 30.0], "elements": "Si O O Si O O Si O O O O O O O O O O O Si Si O Si O O O O Si Si O O Si O O Si Si O Si O Si Si O O O O Si Si O O O O O O O Si Si O O O Si Si Si O O Si O O O Si O O O Si O O O O Hf O O O O Hf O O O O Hf O O O O O O Hf O Hf O O Hf O O O O Hf Hf Hf Hf Hf O Hf Hf Hf Hf O Hf Hf Hf O Hf O O O O Hf O Hf O O O O O O O O O O Hf O O Hf O Hf O O Ho O Ho Ho O Ho Ho O O Ho O Ho Ho O Ho Ho O O Ho O O O O O Ho O O O O O", "tags": "001001101000110110010000100110111011001001111000011011011100100101110101111211211112112222121222212212221121211121221122111221112212122211222112111111111111111111111111111111", "positions_angstrom": [[9.808, 4.388, 5.839], [6.827, 3.411, 7.632], [5.911, 8.407, 13.846], [0.954, 9.727, 6.286], [6.502, 7.398, 5.29], [8.687, 9.18, 11.536], [2.963, 4.493, 9.054], [2.878, 5.903, 8.195], [8.416, 7.32, 9.634], [0.759, 0.532, 5.3], [5.803, 4.938, 5.842], [9.678, 7.114, 7.294], [4.916, 5.208, 12.03], [6.037, 2.091, 9.926], [9.866, 4.404, 7.453], [3.285, 8.516, 8.977], [10.421, 0.587, 11.706], [4.779, 7.23, 7.127], [6.358, 0.833, 6.274], [9.783, 10.093, 10.649], [8.28, 4.0, 5.444], [10.03, 7.358, 5.731], [0.396, 3.266, 5.346], [7.738, 0.859, 7.173], [4.913, 6.729, 9.754], [0.888, 8.255, 5.605], [6.811, 3.658, 6.036], [9.354, 7.762, 10.881], [4.912, 10.217, 10.335], [4.859, 0.7, 6.99], [10.483, 3.837, 8.779], [2.562, 9.911, 11.225], [8.208, 3.36, 13.136], [3.263, 0.778, 7.424], [5.881, 3.445, 9.007], [2.792, 4.889, 10.615], [3.914, 7.117, 8.47], [10.159, 9.804, 7.308], [8.398, 2.468, 14.535], [6.037, 6.415, 6.485], [4.265, 3.652, 8.451], [3.735, 2.217, 11.017], [6.417, 4.676, 9.97], [1.561, 3.665, 8.749], [7.044, 7.32, 13.398], [0.844, 1.93, 6.151], [7.196, 6.24, 7.644], [6.655, 10.052, 5.293], [10.175, 5.834, 5.164], [5.224, 0.792, 12.571], [2.838, 4.742, 13.442], [2.39, 1.992, 6.714], [4.402, 10.126, 19.364], [5.04, 1.296, 11.022], [7.415, 8.677, 5.687], [0.057, 8.702, 10.196], [9.642, 3.896, 10.07], [2.968, 0.712, 8.991], [9.21, 0.554, 7.82], [8.287, 7.394, 8.062], [3.259, 5.505, 12.065], [6.299, 2.237, 5.429], [8.869, 8.301, 5.043], [3.369, 9.881, 9.848], [10.222, 1.77, 7.351], [2.162, 7.414, 15.251], [7.658, 0.977, 14.386], [5.822, 5.92, 10.848], [7.6, 8.695, 7.33], [9.14, 0.44, 9.417], [2.43, 9.941, 6.954], [2.007, 9.018, 15.018], [8.25, 3.058, 20.18], [9.61, 5.168, 18.799], [6.118, 4.831, 21.303], [6.253, 9.042, 24.946], [1.918, 2.643, 17.834], [3.53, 8.033, 17.984], [2.754, 9.044, 24.948], [1.646, 0.676, 18.818], [5.205, 3.101, 15.276], [10.298, 0.017, 17.611], [10.044, 2.085, 14.405], [4.499, 6.639, 22.943], [0.7, 9.083, 14.04], [10.069, 8.846, 18.646], [4.497, 2.641, 24.52], [9.751, 6.603, 24.905], [1.001, 9.363, 23.134], [2.751, 3.79, 24.957], [8.052, 3.147, 15.945], [6.248, 1.348, 24.89], [6.802, 4.619, 18.409], [2.751, 10.478, 23.414], [0.993, 1.393, 22.935], [6.253, 10.479, 23.418], [4.497, 1.388, 22.934], [4.533, 6.21, 19.73], [9.752, 10.483, 23.42], [9.753, 9.046, 24.952], [2.702, 10.448, 21.301], [4.502, 9.361, 23.129], [8.001, 1.392, 22.938], [4.503, 7.895, 24.524], [1.316, 1.348, 20.792], [7.84, 5.097, 20.332], [0.998, 2.641, 24.525], [1.228, 3.469, 14.385], [6.246, 3.79, 24.947], [0.761, 5.014, 20.243], [9.208, 7.192, 18.109], [9.613, 4.385, 12.193], [8.004, 7.895, 24.525], [10.456, 6.65, 16.629], [6.249, 5.23, 23.423], [2.75, 5.23, 23.43], [4.252, 4.302, 20.515], [3.004, 2.524, 20.962], [1.002, 7.897, 24.529], [9.749, 1.35, 24.895], [1.807, 4.042, 16.241], [0.771, 3.081, 19.632], [8.69, 0.91, 18.647], [9.751, 5.233, 23.431], [8.004, 6.641, 22.942], [3.588, 10.074, 17.599], [9.92, 0.499, 21.199], [6.377, 0.368, 21.236], [8.002, 4.115, 23.137], [8.005, 9.364, 23.132], [2.586, 5.267, 21.259], [2.751, 6.602, 24.901], [5.172, 10.186, 16.341], [2.747, 1.348, 24.885], [1.0, 4.116, 23.142], [6.254, 6.599, 24.895], [8.146, 1.176, 20.618], [5.206, 2.596, 19.669], [4.496, 4.112, 23.132], [7.999, 2.644, 24.524], [9.748, 3.792, 24.957], [4.511, 1.046, 20.754], [3.531, 1.679, 17.082], [0.997, 6.644, 22.947], [4.998, 5.021, 14.505], [0.137, 2.056, 17.122], [1.952, 1.538, 11.901], [7.145, 9.423, 15.667], [7.673, 6.906, 19.517], [4.244, 8.947, 12.505], [9.536, 10.419, 13.741], [10.368, 4.978, 13.975], [7.565, 7.751, 16.994], [8.899, 3.165, 17.938], [3.17, 7.092, 12.192], [5.884, 6.7, 18.083], [2.329, 6.211, 17.12], [9.69, 6.511, 11.817], [10.334, 7.04, 14.577], [3.099, 7.631, 20.196], [1.461, 6.576, 19.204], [2.442, 1.92, 13.976], [4.439, 1.206, 14.695], [8.393, 8.127, 13.944], [0.749, 3.337, 12.241], [9.665, 5.273, 21.337], [6.906, 5.933, 14.156], [3.196, 4.125, 18.607], [5.12, 3.446, 17.468], [9.3, 9.972, 15.991], [1.762, 9.822, 16.441], [6.756, 6.963, 11.733], [4.62, 5.557, 16.597], [3.269, 9.706, 14.259]]}, "structure_after_r2SCAN": {"cell_angstrom": [10.5, 10.5, 30.0], "elements": "Si O O Si O O Si O O O O O O O O O O O Si Si O Si O O O O Si Si O O Si O O Si Si O Si O Si Si O O O O Si Si O O O O O O O Si Si O O O Si Si Si O O Si O O O Si O O O Si O O O O Hf O O O O Hf O O O O Hf O O O O O O Hf O Hf O O Hf O O O O Hf Hf Hf Hf Hf O Hf Hf Hf Hf O Hf Hf Hf O Hf O O O O Hf O Hf O O O O O O O O O O Hf O O Hf O Hf O O Ho O Ho Ho O Ho Ho O O Ho O Ho Ho O Ho Ho O O Ho O O O O O Ho O O O O O", "tags": "001001101000110110010000100110111011001001111000011011011100100101110101111211211112112222121222212212221121211121221122111221112212122211222112111111111111111111111111111111", "positions_angstrom": [[9.808, 4.388, 5.839], [6.827, 3.411, 7.632], [6.024, 8.306, 13.781], [0.954, 9.727, 6.286], [6.502, 7.398, 5.29], [8.812, 9.106, 11.483], [2.95, 4.484, 9.029], [2.878, 5.903, 8.195], [8.465, 7.282, 9.621], [0.759, 0.532, 5.3], [5.803, 4.938, 5.842], [9.678, 7.114, 7.294], [4.931, 5.191, 11.904], [6.052, 2.084, 9.872], [9.866, 4.404, 7.453], [3.271, 8.513, 8.934], [10.547, 0.512, 11.605], [4.779, 7.23, 7.127], [6.358, 0.833, 6.274], [9.891, 10.02, 10.575], [8.28, 4.0, 5.444], [10.03, 7.358, 5.731], [0.396, 3.266, 5.346], [7.738, 0.859, 7.173], [4.957, 6.75, 9.697], [0.888, 8.255, 5.605], [6.811, 3.658, 6.036], [9.469, 7.677, 10.835], [4.946, 10.203, 10.194], [4.859, 0.7, 6.99], [10.494, 3.79, 8.761], [2.646, 9.871, 11.212], [8.158, 3.208, 13.05], [3.263, 0.778, 7.424], [5.879, 3.449, 8.992], [2.75, 4.866, 10.574], [3.914, 7.117, 8.47], [10.159, 9.804, 7.308], [8.294, 2.264, 14.415], [6.037, 6.415, 6.485], [4.265, 3.652, 8.451], [3.747, 2.154, 10.998], [6.456, 4.68, 9.906], [1.569, 3.653, 8.669], [7.141, 7.207, 13.312], [0.844, 1.93, 6.151], [7.196, 6.24, 7.644], [6.655, 10.052, 5.293], [10.175, 5.834, 5.164], [5.322, 0.706, 12.447], [2.866, 4.801, 13.347], [2.39, 1.992, 6.714], [4.681, 10.141, 19.041], [5.07, 1.26, 10.944], [7.415, 8.677, 5.687], [0.139, 8.623, 10.094], [9.688, 3.796, 10.073], [2.937, 0.707, 8.978], [9.21, 0.554, 7.82], [8.287, 7.394, 8.062], [3.276, 5.533, 11.987], [6.299, 2.237, 5.429], [8.869, 8.301, 5.043], [3.378, 9.871, 9.811], [10.222, 1.77, 7.351], [2.334, 7.418, 14.983], [7.559, 0.789, 14.238], [5.858, 5.92, 10.778], [7.6, 8.695, 7.33], [9.143, 0.375, 9.403], [2.43, 9.941, 6.954], [2.129, 9.009, 14.737], [8.527, 3.071, 19.858], [9.862, 5.181, 18.481], [6.381, 4.812, 20.954], [6.503, 9.047, 24.572], [2.269, 2.697, 17.572], [3.698, 8.024, 17.759], [3.005, 9.05, 24.574], [1.859, 0.689, 18.428], [5.374, 3.066, 14.982], [10.538, 0.015, 17.258], [9.912, 1.846, 14.248], [4.749, 6.644, 22.57], [0.794, 9.054, 13.8], [10.302, 8.9, 18.312], [4.748, 2.646, 24.146], [10.001, 6.608, 24.531], [1.251, 9.369, 22.761], [3.001, 3.795, 24.583], [8.012, 2.907, 15.869], [6.499, 1.354, 24.517], [7.102, 4.639, 18.105], [3.002, 10.484, 23.04], [1.244, 1.399, 22.561], [6.503, 10.485, 23.044], [4.747, 1.394, 22.56], [4.818, 6.194, 19.432], [10.002, 10.488, 23.047], [10.003, 9.052, 24.578], [2.934, 10.456, 20.924], [4.752, 9.367, 22.755], [8.252, 1.398, 22.564], [4.753, 7.9, 24.15], [1.544, 1.319, 20.443], [8.111, 5.113, 20.044], [1.249, 2.646, 24.151], [1.071, 3.184, 14.589], [6.496, 3.795, 24.573], [1.008, 5.0, 19.903], [9.442, 7.214, 17.83], [9.646, 4.218, 12.231], [8.254, 7.901, 24.151], [10.67, 6.675, 16.353], [6.5, 5.235, 23.05], [3.0, 5.236, 23.056], [4.533, 4.281, 20.185], [3.233, 2.518, 20.545], [1.252, 7.903, 24.156], [9.999, 1.356, 24.521], [2.068, 4.142, 16.079], [0.975, 3.071, 19.249], [9.064, 1.013, 18.316], [10.001, 5.238, 23.057], [8.255, 6.647, 22.568], [3.724, 10.029, 17.379], [10.16, 0.482, 20.847], [6.64, 0.358, 20.864], [8.252, 4.121, 22.764], [8.255, 9.369, 22.758], [2.853, 5.288, 20.892], [3.002, 6.608, 24.527], [5.274, 10.09, 16.087], [2.997, 1.353, 24.512], [1.25, 4.122, 22.769], [6.504, 6.605, 24.521], [8.398, 1.195, 20.304], [5.509, 2.584, 19.332], [4.747, 4.118, 22.758], [8.25, 2.649, 24.15], [9.999, 3.798, 24.583], [4.775, 1.05, 20.405], [3.828, 1.668, 16.826], [1.247, 6.649, 22.573], [4.992, 4.959, 14.298], [0.504, 2.23, 16.539], [2.042, 1.438, 12.026], [7.229, 9.349, 15.491], [7.928, 6.917, 19.236], [4.444, 8.902, 12.357], [9.526, 10.25, 13.564], [10.337, 4.798, 14.024], [7.783, 7.71, 16.744], [9.185, 3.189, 17.684], [3.258, 7.131, 12.014], [6.153, 6.642, 17.806], [2.588, 6.238, 16.853], [9.824, 6.412, 11.749], [10.573, 6.931, 14.32], [3.346, 7.503, 19.982], [1.702, 6.563, 18.894], [2.5, 1.887, 14.06], [4.581, 1.157, 14.588], [8.522, 7.977, 13.805], [0.744, 3.152, 12.325], [9.939, 5.284, 20.99], [6.965, 5.778, 13.955], [3.546, 4.122, 18.294], [5.505, 3.426, 17.154], [9.408, 9.936, 15.749], [1.898, 9.82, 16.15], [6.79, 6.969, 11.635], [4.858, 5.528, 16.368], [3.37, 9.722, 13.974]]}, "notes_on_the_results": {"known_limit": "Where our DFT code holds a lanthanide's 4f shell in the core, it uses pslibrary's PAW files with an added f projector. That projector was set by agreement with VASP, so a repeat in VASP isn't wholly independent. "}, "run_times": ["melt and quench of 2 cells with the learned potential PET-MAD, 64 runs (174 atoms): 2,765 to 5,926 s each on 4 vCPUs (AMD EPYC, Intel Xeon).", "r²SCAN relaxation in our DFT code, 128 runs (174 atoms): 174 to 1,104 s each on 16 vCPUs (AMD EPYC, Intel Xeon).", "HSE06 single point in our DFT code, 4 runs (174 atoms): 585 to 1,023 s each on 16 vCPUs (AMD EPYC, Intel Xeon)."]}